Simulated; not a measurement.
{"formula": "Ba2SeCl2", "space_group": "P-3m1", "property": "refractive index and optical absorption", "method": {"name": "r²SCAN+rVV10 by independent particles, moved to HSE06's gap, without excitons, local fields, phonons or spin–orbit coupling", "program": "dft", "known_error": "In our tests on 54 crystals with direct gaps over 1.2 eV, it missed the refractive index measured below the gap by 3% on average, while Abbe numbers were about a quarter too high, and absorption near the edge was often only half the measured."}, "notes": ["The remaining notes are on the crystal's structure and ground state.", "The gap in r²SCAN+rVV10 is typically 20 to 30% too narrow, by our tests."], "caution": "Some of these results are doubtful; see the notes after them.", "structure": {"cell": {"a": 4.918, "c": 8.041}, "sites": [["Ba", "2d", "1/3", "2/3", 0.2254], ["Se", "1a", 0, 0, 0], ["Cl", "2d", "1/3", "2/3", 0.6278]], "relaxed_in": "r²SCAN+rVV10", "starting_structure": "a calculated one, made by putting other elements into a structure from the Materials Project or the Crystallography Open Database and relaxing it with the learned potential PET-OMat"}, "values": {"refractive_index_at_long_wavelengths": 1.91, "electronic_permittivity": 3.67, "refractive_index_at_589_nm": 1.97, "refractive_index_at_589_nm_by_polarisation": {"across c": 1.98, "along c": 1.95}, "birefringence_at_long_wavelengths": 0.033, "birefringence_at_589_nm": 0.039, "abbe_number": 22, "onset_of_direct_absorption_at_1_per_μm_eV": 4.4, "onset_above_band_gap_eV": 0.12, "onset_of_direct_absorption_at_10_per_μm_eV": 4.6, "direct_absorption_at_589_nm_per_μm": 0, "efficiency_of_an_ideal_solar_cell_0.5_μm_thick_by_direct_absorption_percent": 0.0}, "ground_state": {"method": "r²SCAN+rVV10", "program": "dft", "energy_above_hull_meV_per_atom": 36, "magnetic_order": "none"}, "notes_on_the_results": {"notes": ["Every transition is moved up by 0.62 eV, which makes the least direct gap 4.35 eV, as in HSE06. The band gap in HSE06 is 4.28 eV, and without phonons nothing is absorbed between the two.", "The transition across r²SCAN+rVV10's least direct gap, at M, is weak: its Kane energy 2|p|²/m is 0.32 eV, as a mean over polarisations (0.12 across c and 0.71 along c). The first transition at that point whose mean Kane energy is 1 eV or more lies 0.12 eV higher.", "The polarisations' onsets lie close together: their spread, from where one reaches 1 per μm to where all do, is 0.08 eV.", "Up to 11 eV, the mean ε₂, smoothed by 0.1 eV, has peaks of 3.9 at 5.2 eV, 8.4 at 7.5 eV and 3.6 at 9.5 eV.", "Spin–orbit coupling, which is left out, narrows the least direct gap by 0.07 eV, and may move the onsets by as much.", "The onsets share the error of HSE06's gap. In our tests on crystals other than halides to which it gave 4 to 6 eV, HSE06 missed 14 measured band gaps by 0.4 eV on average, nearly always too narrow, and 28 edges of absorption by as much, either way."]}, "run_times": {"this_property": ["HSE06 single point with band energies (5 atoms, 36 k-points, bands at 4 k-points): 13 s on 16 vCPUs (Intel Xeon).", "r²SCAN+rVV10 single point with independent-particle optics (5 atoms, 144 k-points, 65 bands, k·p interpolation between the k-points): 29 s on 4 vCPUs (Intel Xeon).", "r²SCAN+rVV10 single point with independent-particle optics (5 atoms, 144 k-points, 1 k-point for the optics, 25 empty bands): 18 s on 4 vCPUs (Intel Xeon).", "Together these used 6.6 vCPU-minutes."]}}